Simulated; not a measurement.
{"material": "amorphous SiO₂/largely crystalline HfO₂ with an oxide layer of 75% Lu and 25% Pm", "family": "dipole layers between amorphous silica and largely crystalline hafnia", "design": {"dopant": "Pm", "codopant": "Lu", "share": 75}, "added_cations_1e14_per_cm2": {"Lu": 5.44, "Pm": 1.81}, "method": "Learned potentials made this structure. NEP89 quenched the two films, and PET-MAD relaxed them, and then, with every mass set to 25 u, melted the middle of the stack at 5000 K, held it at 3200 K for 4.5 ps, cooled it to 1400 K in 9 ps and then to 100 K, and relaxed it. r²SCAN in our DFT code at 500 eV (PAW, Γ point, dipole correction) then relaxed it for up to 12 steps, towards 0.12 eV/Å. Atoms tagged 0 stayed where the potentials put them, and those tagged 2 moved as one body. The undoped stacks' and crystalline oxides' values were calculated beforehand in our DFT code, with the same PAW files. A threshold shift is the vacuum step of a blank, which is the same stack with a layer of HfO₂, less this stack's. The learned potential is poor for open 4f shells, so it melted La in place of Pm, and only the DFT relaxation tells the two apart. There Pm is trivalent, with its 4f electrons held in the core, so their levels are left out of the gap.", "check_against_measurements": "This method missed its check: for six elements, differences between mean shifts were 0.32 V off, where 0.25 was allowed and predicting no change gives 0.44. That supports a large change's direction, and not its size. The other quantities are unchecked. No measured shift was compared for Lu. No measured shift was compared for Pm.", "limits": "There is no silicon channel, gate metal or fixed charge, and the layer was put at the interface by hand. The potentials have no explicit long-range electrostatics. PET-MAD's energies favour large dipoles more than r²SCAN's do, so it probably exaggerates differences between layers. The slab's free faces can set its gap. The melt's height is fixed by an assumed volume for each oxide, which the added thickness mostly repeats.", "note": "This is one small glass. Its step scatters from glass to glass by 0.6 to 1.2 V, depending on the layer, so only the mean of many is a prediction. A state's shares are as our DFT code divides it among the atoms, and another division would give other shares.", "caution": "Some of these results are doubtful; see the notes after them.", "zero_of_the_shifts": "The blank only adds HfO₂ to HfO₂, which should shift nothing, yet its vacuum step lies 0.26 ± 0.05 V from that of the stack with no layer, for an unknown cause. So the zero of these shifts is unsure by about that much, and those from the blank were mostly more negative than the measured ones.", "threshold_shift_of_all_cells_V": {"mean": -0.288, "standard_error": 0.068, "cells": 128, "mean_from_the_stack_with_no_layer": -0.024}, "r2SCAN": {"vacuum_step_hafnia_less_silica_eV": -0.568, "slab_gap_eV": 4.364, "highest_filled_state_shares": {"O": 0.95, "Si": 0.0, "Hf": 0.05, "Lu": 0.0, "Pm": 0.0}, "lowest_empty_state_shares": {"O": 0.4, "Si": 0.0, "Hf": 0.53, "Lu": 0.01, "Pm": 0.05}, "threshold_shift_V": -1.109, "largest_force_left_eV_per_angstrom": 0.116, "dopants": {"Lu": {"effective_coordination_number": 4.94, "oxygen_bond_angstrom": 2.203, "share_of_its_oxygens_on_Si": 0.52, "share_of_its_oxygens_on_Hf": 0.48}, "Pm": {"effective_coordination_number": 4.96, "oxygen_bond_angstrom": 2.32, "share_of_its_oxygens_on_Si": 0.5, "share_of_its_oxygens_on_Hf": 0.6}}, "Si_O_Si_bridges": 41, "oxygens_on_one_Si": 14, "O_O_bonds": 0}, "structure_from_the_learned_potentials": {"cell_angstrom": [10.5, 10.5, 29.0], "elements": "O O O O Si O O Si Si Si O O Si O O O O Si Si O O O O O Si Si O Si O O O O O Si Si Si O Si Si Si Si O O O O O O Si O O O O O O O O O O Si Si Si O O Si O O Si O O O Si O O O Hf O O Hf O O O Hf O O Hf O Hf Hf O O O O Hf Hf Hf O O O Hf Hf O O O O O O O Hf Hf Hf Hf O O Hf Hf O O O O Hf O O Hf Hf O Hf O Hf O O O Hf O O O O O O Hf O O O O O Lu O O O O O O Lu O O O O Lu Pm Lu Lu O O Pm Lu", "tags": "01001011111001110110111010011010100000000111001001101010000100000110111021211212122221222112111221122222221111111222111112112112121212122222121111111111111111111111", "positions_angstrom": [[6.782, 2.084, 7.351], [9.139, 8.202, 10.634], [2.41, 1.189, 8.149], [6.141, 0.869, 5.112], [2.461, 5.051, 14.347], [6.708, 7.78, 6.38], [4.152, 8.259, 11.015], [10.438, 2.09, 10.856], [9.997, 4.995, 9.622], [5.357, 7.164, 10.754], [2.011, 6.396, 15.195], [4.824, 8.987, 5.233], [7.979, 6.825, 6.798], [5.627, 2.54, 11.841], [4.658, 6.073, 9.778], [0.68, 5.641, 10.518], [10.348, 5.186, 8.033], [2.486, 0.628, 9.641], [8.188, 7.345, 9.683], [9.706, 1.882, 7.754], [1.357, 1.478, 10.391], [8.578, 5.745, 9.999], [9.939, 3.435, 10.117], [5.014, 4.557, 7.549], [4.97, 2.168, 10.416], [10.426, 5.354, 6.418], [1.465, 5.712, 5.966], [0.933, 6.126, 12.051], [1.971, 9.531, 9.345], [2.702, 5.34, 8.244], [1.607, 3.75, 14.746], [10.083, 3.88, 5.862], [10.088, 6.052, 12.959], [9.359, 0.531, 8.588], [7.016, 2.098, 5.738], [4.957, 0.007, 5.84], [5.346, 5.989, 5.29], [6.513, 0.741, 8.208], [1.21, 9.049, 7.872], [5.143, 7.518, 5.9], [9.977, 2.309, 6.207], [6.618, 7.736, 9.856], [6.012, 6.533, 12.043], [3.747, 3.701, 18.801], [9.336, 6.486, 5.923], [7.905, 10.429, 8.227], [3.847, 0.966, 10.403], [2.366, 6.455, 7.117], [0.948, 1.643, 5.872], [3.597, 8.187, 13.558], [6.159, 1.37, 9.634], [7.331, 5.355, 6.987], [5.414, 9.08, 15.814], [8.602, 1.874, 5.398], [4.255, 3.476, 9.718], [1.222, 7.476, 7.662], [6.362, 3.542, 5.338], [3.753, 7.246, 6.763], [2.174, 0.802, 6.552], [3.009, 8.538, 12.151], [5.979, 4.816, 6.268], [10.334, 9.829, 8.147], [5.356, 10.391, 7.437], [4.13, 4.898, 8.865], [1.809, 9.721, 6.524], [2.154, 5.326, 12.746], [5.353, 5.255, 15.465], [3.577, 0.885, 5.732], [9.513, 0.816, 10.204], [0.824, 8.017, 17.714], [6.817, 2.554, 12.997], [8.545, 7.534, 8.118], [7.548, 5.623, 22.062], [1.561, 7.658, 11.798], [2.296, 6.742, 22.358], [4.806, 10.142, 19.503], [10.225, 9.633, 13.221], [9.298, 1.49, 22.36], [9.307, 1.649, 20.302], [7.546, 8.149, 21.87], [9.325, 6.817, 20.174], [4.046, 4.158, 23.459], [4.038, 2.902, 21.875], [5.796, 8.114, 23.821], [2.296, 1.493, 22.36], [7.61, 6.675, 17.978], [5.798, 6.74, 22.353], [4.045, 9.407, 23.456], [2.299, 5.308, 23.888], [6.706, 5.894, 14.829], [7.808, 3.871, 12.91], [0.543, 8.148, 21.872], [7.542, 2.54, 19.763], [6.827, 2.387, 16.307], [4.032, 1.874, 19.239], [5.799, 5.306, 23.882], [0.544, 2.899, 21.877], [5.677, 7.279, 20.06], [3.756, 8.524, 19.845], [5.797, 1.491, 22.358], [9.297, 2.863, 23.83], [2.294, 8.115, 23.828], [5.796, 0.055, 23.885], [2.297, 0.057, 23.886], [4.046, 0.376, 22.066], [7.546, 2.898, 21.874], [8.45, 3.604, 16.262], [7.668, 7.922, 19.568], [8.872, 4.963, 17.641], [0.534, 7.932, 19.711], [8.848, 10.397, 17.605], [5.527, 1.634, 17.643], [3.624, 8.625, 17.759], [0.546, 9.404, 23.457], [7.547, 9.403, 23.455], [9.297, 0.053, 23.887], [1.785, 9.516, 15.59], [9.293, 9.216, 19.255], [9.19, 9.08, 16.119], [8.51, 10.28, 14.242], [1.929, 9.48, 19.659], [7.547, 0.374, 22.068], [1.814, 9.947, 17.608], [5.222, 10.14, 17.482], [9.296, 8.112, 23.825], [0.454, 2.301, 19.469], [7.859, 8.298, 14.013], [7.548, 4.157, 23.455], [5.803, 1.864, 20.28], [9.296, 5.306, 23.884], [7.311, 4.282, 18.957], [0.547, 4.155, 23.461], [2.227, 1.704, 20.167], [5.796, 2.866, 23.826], [9.529, 6.032, 16.131], [0.547, 0.372, 22.067], [0.549, 5.621, 22.068], [2.295, 2.866, 23.832], [9.299, 6.74, 22.355], [4.038, 8.151, 21.872], [10.316, 3.967, 18.651], [4.046, 5.625, 22.067], [7.447, 0.442, 15.927], [7.696, 1.154, 13.02], [3.587, 7.952, 15.574], [3.262, 0.765, 17.615], [7.039, 9.297, 18.081], [5.69, 4.126, 16.567], [6.123, 2.578, 14.463], [9.979, 1.136, 14.956], [4.913, 6.485, 16.479], [7.143, 7.797, 15.983], [2.242, 9.992, 12.136], [8.09, 1.694, 18.054], [2.306, 6.958, 20.177], [4.095, 4.937, 14.501], [0.23, 9.365, 11.212], [9.858, 3.494, 14.286], [7.774, 6.239, 13.021], [0.254, 7.608, 15.667], [0.294, 0.786, 18.031], [0.057, 2.062, 12.442], [5.166, 5.332, 18.601], [1.181, 0.426, 13.946]]}, "structure_after_r2SCAN": {"cell_angstrom": [10.5, 10.5, 29.0], "elements": "O O O O Si O O Si Si Si O O Si O O O O Si Si O O O O O Si Si O Si O O O O O Si Si Si O Si Si Si Si O O O O O O Si O O O O O O O O O O Si Si Si O O Si O O Si O O O Si O O O Hf O O Hf O O O Hf O O Hf O Hf Hf O O O O Hf Hf Hf O O O Hf Hf O O O O O O O Hf Hf Hf Hf O O Hf Hf O O O O Hf O O Hf Hf O Hf O Hf O O O Hf O O O O O O Hf O O O O O Lu O O O O O O Lu O O O O Lu Pm Lu Lu O O Pm Lu", "tags": "01001011111001110110111010011010100000000111001001101010000100000110111021211212122221222112111221122222221111111222111112112112121212122222121111111111111111111111", "positions_angstrom": [[6.782, 2.084, 7.351], [9.002, 8.151, 10.641], [2.41, 1.189, 8.149], [6.141, 0.869, 5.112], [2.054, 4.97, 14.349], [6.708, 7.78, 6.38], [4.091, 8.281, 10.991], [10.386, 2.103, 10.849], [9.859, 4.975, 9.587], [5.31, 7.21, 10.71], [1.56, 6.333, 15.134], [4.824, 8.987, 5.233], [7.979, 6.825, 6.798], [5.583, 2.603, 11.757], [4.62, 6.048, 9.819], [0.438, 5.664, 10.556], [10.348, 5.186, 8.033], [2.433, 0.645, 9.655], [8.078, 7.312, 9.654], [9.706, 1.882, 7.754], [1.33, 1.568, 10.366], [8.41, 5.69, 9.887], [9.827, 3.412, 10.082], [5.014, 4.557, 7.549], [4.917, 2.164, 10.37], [10.426, 5.354, 6.418], [1.465, 5.712, 5.966], [0.731, 6.18, 12.061], [1.943, 9.547, 9.348], [2.702, 5.34, 8.244], [1.218, 3.672, 14.773], [10.083, 3.88, 5.862], [9.937, 6.351, 13.032], [9.359, 0.531, 8.588], [7.016, 2.098, 5.738], [4.957, 0.007, 5.84], [5.346, 5.989, 5.29], [6.513, 0.741, 8.208], [1.21, 9.049, 7.872], [5.143, 7.518, 5.9], [9.977, 2.309, 6.207], [6.513, 7.761, 9.729], [6.046, 6.624, 11.976], [3.256, 3.698, 18.69], [9.336, 6.486, 5.923], [7.905, 10.429, 8.227], [3.801, 0.964, 10.416], [2.366, 6.455, 7.117], [0.948, 1.643, 5.872], [3.417, 8.027, 13.498], [6.118, 1.352, 9.624], [7.331, 5.355, 6.987], [4.882, 9.093, 15.747], [8.602, 1.874, 5.398], [4.204, 3.454, 9.663], [1.222, 7.476, 7.662], [6.362, 3.542, 5.338], [3.753, 7.246, 6.763], [2.174, 0.802, 6.552], [2.901, 8.5, 12.1], [5.979, 4.816, 6.268], [10.334, 9.829, 8.147], [5.356, 10.391, 7.437], [4.13, 4.898, 8.865], [1.809, 9.721, 6.524], [1.827, 5.216, 12.735], [4.927, 5.272, 15.437], [3.577, 0.885, 5.732], [9.505, 0.79, 10.204], [0.235, 7.874, 17.583], [6.655, 2.584, 12.992], [8.545, 7.534, 8.118], [6.899, 5.559, 21.95], [1.474, 7.631, 11.702], [1.647, 6.678, 22.247], [4.204, 10.034, 19.453], [10.036, 9.646, 13.153], [8.649, 1.427, 22.248], [8.666, 1.618, 20.193], [6.897, 8.086, 21.758], [8.686, 6.735, 20.071], [3.397, 4.095, 23.347], [3.389, 2.838, 21.764], [5.148, 8.051, 23.71], [1.647, 1.43, 22.248], [7.105, 6.663, 17.813], [5.15, 6.677, 22.242], [3.397, 9.344, 23.345], [1.65, 5.244, 23.776], [6.219, 5.997, 14.791], [7.656, 3.901, 13.024], [-0.106, 8.085, 21.76], [6.919, 2.553, 19.689], [6.314, 2.294, 16.213], [3.411, 1.864, 19.107], [5.151, 5.243, 23.77], [-0.104, 2.836, 21.766], [5.052, 7.156, 19.913], [3.117, 8.421, 19.729], [5.149, 1.428, 22.246], [8.648, 2.8, 23.718], [1.645, 8.052, 23.716], [5.148, -0.008, 23.773], [1.649, -0.006, 23.774], [3.397, 0.313, 21.954], [6.897, 2.835, 21.762], [8.021, 3.426, 16.18], [7.072, 7.855, 19.46], [8.317, 4.901, 17.468], [-0.082, 7.819, 19.562], [8.281, 10.383, 17.618], [4.871, 1.544, 17.413], [3.018, 8.557, 17.66], [-0.102, 9.34, 23.345], [6.898, 9.34, 23.343], [8.649, -0.01, 23.775], [1.38, 9.403, 15.465], [8.693, 9.144, 19.216], [8.927, 9.194, 16.15], [8.347, 10.276, 14.262], [1.292, 9.386, 19.525], [6.899, 0.31, 21.956], [1.147, 9.845, 17.491], [4.571, 10.068, 17.448], [8.647, 8.049, 23.713], [-0.162, 2.287, 19.416], [7.769, 8.242, 14.128], [6.9, 4.093, 23.343], [5.18, 1.824, 20.138], [8.647, 5.243, 23.772], [6.761, 4.288, 18.859], [-0.101, 4.092, 23.349], [1.618, 1.692, 20.061], [5.147, 2.803, 23.714], [9.032, 5.886, 15.899], [-0.101, 0.309, 21.955], [-0.1, 5.558, 21.956], [1.647, 2.802, 23.72], [8.65, 6.676, 22.243], [3.389, 8.088, 21.76], [9.723, 3.934, 18.538], [3.397, 5.561, 21.955], [7.12, 0.423, 15.794], [7.596, 1.234, 13.058], [3.071, 7.893, 15.511], [2.604, 0.667, 17.565], [6.461, 9.246, 17.968], [5.367, 4.142, 16.503], [5.767, 2.55, 14.338], [9.816, 1.084, 14.937], [4.397, 6.441, 16.477], [6.636, 7.886, 15.956], [2.138, 9.96, 12.115], [7.394, 1.642, 18.006], [1.672, 6.877, 20.088], [3.684, 4.855, 14.503], [0.082, 9.32, 11.18], [9.541, 3.259, 14.37], [7.624, 6.213, 13.175], [-0.312, 7.512, 15.36], [-0.314, 0.758, 18.0], [-0.054, 2.08, 12.436], [4.707, 5.294, 18.464], [1.029, 0.422, 13.88]]}, "notes_on_the_results": {"known_limit": "Where our DFT code holds a lanthanide's 4f shell in the core, it uses pslibrary's PAW files with an added f projector. That projector was set by agreement with VASP, so a repeat in VASP isn't wholly independent. "}, "run_times": ["melt and quench of 2 cells with the learned potential PET-MAD, 64 runs (164 atoms): 2,552 to 5,030 s each on 4 vCPUs (AMD EPYC, Intel Xeon).", "r²SCAN relaxation in our DFT code, 128 runs (164 atoms): 147 to 1,136 s each on 16 vCPUs (AMD EPYC, Intel Xeon).", "HSE06 single point in our DFT code, 4 runs (164 atoms): 464 to 1,301 s each on 16 vCPUs (AMD EPYC, Intel Xeon)."]}